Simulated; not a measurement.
{"formula": "Cs2Ba3(P2O7)2", "space_group": "P2_12_12_1", "property": "the band gap in LAK, TASK, mTASK or HLE17, semilocal stand-ins for a hybrid", "method": {"name": "a meta-GGA made for gaps, starting from the crystal as relaxed in r²SCAN", "program": "VASP 6.6.1", "settings": {"functional": "HLE17"}, "run_in": "HLE17", "in_general": "Each meta-GGA is self-consistent on the ground state's structure and magnetic order, without spin–orbit coupling. Against measured gaps, our mean signed errors for s–p semiconductors and for insulators over 4.5 eV were: TASK +0.1 and −0.5 eV, mTASK +0.4 and +0.5, LAK −0.2 and −2.4, HLE17 −0.3 and −1.7, and r²SCAN −0.6 and −2.5. All were low for oxides with empty d shells, and TASK averaged −0.7 in oxides and fluorides. VASP gives the levels, and our own scripts find the band edges. Any check in GPAW calls Libxc through a wrapper of our own for LAK and HLE17, and makes some of its PAW files afresh.", "caveats": ["HLE17's authors scaled its exchange and correlation empirically, partly to match semiconductors' measured band gaps, and this crystal may have been among those used."]}, "structure": {"cell": {"a": 9.017, "b": 9.641, "c": 18.807}, "sites": [["Cs", "4a", 0.0825, 0.1936, 0.127], ["Cs", "4a", 0.2288, 0.6663, 0.8285], ["Ba", "4a", 0.0644, 0.0309, 0.508], ["Ba", "4a", 0.0842, 0.1464, 0.8854], ["Ba", "4a", 0.2501, 0.6671, 0.1631], ["P", "4a", 0.0197, 0.8731, 0.0109], ["P", "4a", 0.1058, 0.9564, 0.714], ["P", "4a", 0.1195, 0.9558, 0.2951], ["P", "4a", 0.2153, 0.5902, 0.4936], ["O", "4a", 0.0034, 0.4832, 0.7254], ["O", "4a", 0.0318, 0.3076, 0.5585], ["O", "4a", 0.0361, 0.4877, 0.2299], ["O", "4a", 0.0463, 0.7649, 0.0681], ["O", "4a", 0.0886, 0.8145, 0.6809], ["O", "4a", 0.1139, 0.0735, 0.6598], ["O", "4a", 0.1162, 0.7156, 0.5045], ["O", "4a", 0.1173, 0.4655, 0.458], ["O", "4a", 0.1475, 0.9936, 0.3728], ["O", "4a", 0.1451, 0.9767, 0.0012], ["O", "4a", 0.1661, 0.3898, 0.9369], ["O", "4a", 0.1761, 0.8095, 0.2803], ["O", "4a", 0.2202, 0.4657, 0.0626], ["O", "4a", 0.2284, 0.0584, 0.2499]], "relaxed_in": "r²SCAN", "starting_structure": "a measured one from the Crystallography Open Database"}, "values": {"band_gap_in_HLE17_in_eV": 6.5, "excess_of_the_least_direct_gap_over_the_band_gap_in_HLE17_in_eV": 0}, "notes_on_the_results": {"notes": ["Band gap in HLE17, by VASP, on the structure that r²SCAN gave: 6.50 eV, direct, at Γ.", "Band gap in r²SCAN itself, by our DFT code in the ground state: 5.53 eV, direct, at Γ."]}, "run_times": {"this_calculation": ["VASP, HLE17 ground state and band-edge search (92 atoms, 8 k-points): 2.4 h on 16 vCPUs (AMD EPYC)."]}}